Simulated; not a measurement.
{"material": "amorphous B₀.₇La₀.₃O₁.₅ on monolayer WSe₂", "family": "amorphous insulators on monolayer channels", "design": {"channel": "WSe2", "host": "B", "guest": "La", "share": 0.3, "nitrogen": 0}, "what": "one periodic stack of amorphous B₀.₇La₀.₃O₁.₅ and monolayer WSe₂, with two interfaces", "formula": "La16W12B38H8O85Se24", "method": "A stack is periodic, with one perfect trigonal prismatic sheet of 12 formula units between the two faces of a film of the insulator. The film was melted and quenched alone by the learned potential PET-MAD, with every mass set to 25 u, and four hydrogens on each face, which extra anions balance (two H₂O in an oxide). Restraints kept it within 21 Å, the anions apart, and each hydrogen on an anion near its face. That potential, with D3's dispersion, laid the sheet on the film and set the stack's height. Then r²SCAN+rVV10 relaxed its atoms for up to about eight steps at Γ, and r²SCAN at one other k-point lined up the sheet and the film's middle by the potentials at their atoms. The insulator's edges are medians over 6 cells of the glass alone, which PET-MAD quenched and r²SCAN relaxed. They are from PBE0 with 1/ε∞ of exact exchange, in one snapshot of PET-MAD's zero-point and 300 K vibrations. The sheet is cut from the 2H crystal, as r²SCAN+rVV10 relaxes that. Its edges are the free sheet's in HSE06, each moved as spin–orbit coupling moves r²SCAN's. The code is our DFT code, but for the crystal, the spin–orbit shifts and the glass's ε∞, which are VASP's.", "check_against_measurements": {"summary": "This method failed its check, against 20 barriers for holes by photoemission on MoS₂ and WS₂ of one or more layers. A change of insulator was 1.31 eV off (root mean square), where 0.5 was allowed and predicting no change gives 1.28. The values were 1.0 eV off, and the worst, one each of TiO₂ and ZnO, 2.5 eV. Three changes of channel on silica were 0.95 eV off, against 0.57. Six conduction edges by internal photoemission were from 0.4 eV too low to 1.4 eV too high. These figures are from before hydrogen was tethered to the anions in the melt. The channel's gap, which the barrier for electrons subtracts, is unchecked, as are the density, the permittivity and the bonds.", "properties": {}}, "caveats": ["The barriers rest on the dipoles of the film's faces, which the potential and the assumed amount of hydrogen set, and the standard errors leave that out. The potential feels no long-range field, and nothing keeps a film unpolarised. So a stack's barriers are for the film's middle, between faces whose own can differ by 2 eV. An insulator that is grown on a sheet may meet it quite differently, and its screening of the sheet's gap isn't included.", "A stack has a gap if r²SCAN gives it over 0.3 eV at its one k-point. The others are averaged in, and the mean is unsound if they are the majority.", "By our own rule, a cell is partly crystallised if its cations' strongest Bragg peak is over half a perfect crystal's. Glassy ones have 0.15 to 0.4 of it, and some lie between.", "The hybrid's gaps of these glasses can miss those of real films by about 2 eV either way. Silica's is 9.9 eV against a measured 8.9 (Afanas'ev and Stesmans, 2000).", "The quick quench leaves defects in some films, such as molecules of water, or silicon with under four anions."], "this_stack": {"electron_barrier_ev": 2.59, "hole_barrier_ev": 3.242, "r2scan_gap_at_one_k_point_ev": 2.285}, "mean_of_all_stacks": {"electron_barrier_ev": 2.69, "hole_barrier_ev": 3.142, "percent_with_a_gap": 100.0}, "partly_crystallised": false, "strongest_bragg_peak_of_the_cations": 0.119, "closest_pair_across_without_hydrogen": {"atoms": "Se–O", "angstrom": 3.18}, "hydrogens_on_no_anion": 0, "oxygens_with_two_or_more_hydrogens": 0, "quench_ps": 15.6, "structure_from_learned_potential": {"lattice_angstrom": [[11.424, 0.0, 0.0], [-5.712, 9.894, 0.0], [0.0, 0.0, 24.842]], "sites_fractional": [["W", 0.157, 0.6751, 0.0627], ["Se", 0.823, 0.3407, 0.9959], ["Se", 0.8232, 0.3428, 0.1298], ["W", 0.3219, 0.0071, 0.0633], ["Se", 0.9907, 0.6755, 0.9954], ["Se", 0.99, 0.6754, 0.1289], ["W", 0.156, 0.1755, 0.0634], ["Se", 0.8239, 0.843, 0.9954], ["Se", 0.8232, 0.8409, 0.1296], ["W", 0.3225, 0.5079, 0.0631], ["Se", 0.99, 0.1751, 0.996], ["Se", 0.9897, 0.1754, 0.1305], ["W", 0.4899, 0.8418, 0.0634], ["Se", 0.1566, 0.5081, 0.9959], ["Se", 0.1562, 0.5085, 0.1302], ["W", 0.4889, 0.342, 0.0629], ["Se", 0.1568, 0.0095, 0.9965], ["Se", 0.1555, 0.0078, 0.1302], ["W", 0.657, 0.676, 0.0621], ["Se", 0.3227, 0.3413, 0.9961], ["Se", 0.3234, 0.3422, 0.1303], ["W", 0.8238, 0.0086, 0.0633], ["Se", 0.489, 0.6752, 0.9961], ["Se", 0.4907, 0.6746, 0.1298], ["W", 0.6573, 0.1747, 0.0633], ["Se", 0.3243, 0.8422, 0.9961], ["Se", 0.3225, 0.8409, 0.1303], ["W", 0.8235, 0.5087, 0.0622], ["Se", 0.4897, 0.1744, 0.9968], ["Se", 0.489, 0.1746, 0.1296], ["W", 0.9898, 0.8421, 0.0626], ["Se", 0.6558, 0.5076, 0.9954], ["Se", 0.6562, 0.5097, 0.1281], ["W", 0.99, 0.3416, 0.0631], ["Se", 0.6569, 0.0081, 0.9966], ["Se", 0.6569, 0.0084, 0.1305], ["O", 0.8205, 0.4146, 0.2791], ["O", 0.2692, 0.1066, 0.3925], ["B", 0.7799, 0.4687, 0.8262], ["O", 0.3164, 0.524, 0.5509], ["B", 0.8443, 0.0803, 0.4776], ["O", 0.6128, 0.0081, 0.806], ["B", 0.2587, 0.9254, 0.8326], ["B", 0.9582, 0.4915, 0.2913], ["O", 0.1546, 0.1262, 0.3151], ["O", 0.7447, 0.0776, 0.4461], ["O", 0.2921, 0.2093, 0.5991], ["O", 0.7524, 0.7077, 0.6353], ["B", 0.3821, 0.0123, 0.6], ["O", 0.5558, 0.1521, 0.3812], ["La", 0.0719, 0.5863, 0.7403], ["O", 0.3079, 0.7006, 0.7488], ["O", 0.5474, 0.264, 0.461], ["La", 0.075, 0.8494, 0.3344], ["La", 0.8076, 0.206, 0.3636], ["B", 0.1954, 0.4085, 0.8325], ["O", 0.0017, 0.5961, 0.5833], ["O", 0.5555, 0.6727, 0.4222], ["O", 0.98, 0.1463, 0.4646], ["O", 0.4323, 0.1252, 0.5677], ["La", 0.444, 0.8981, 0.3715], ["O", 0.3745, 0.9328, 0.8121], ["O", 0.9781, 0.9629, 0.3718], ["La", 0.8135, 0.1934, 0.7941], ["B", 0.1125, 0.4333, 0.6373], ["B", 0.6384, 0.2236, 0.7053], ["B", 0.6132, 0.5937, 0.4204], ["O", 0.3627, 0.53, 0.282], ["O", 0.1882, 0.8076, 0.6791], ["O", 0.551, 0.4662, 0.442], ["La", 0.1088, 0.5853, 0.4114], ["O", 0.0531, 0.3549, 0.4142], ["La", 0.5799, 0.9544, 0.5244], ["O", 0.4631, 0.0276, 0.4604], ["O", 0.4969, 0.768, 0.3035], ["O", 0.6388, 0.3788, 0.8278], ["B", 0.066, 0.2821, 0.7092], ["B", 0.755, 0.404, 0.6481], ["O", 0.6849, 0.7041, 0.2553], ["O", 0.1368, 0.331, 0.6596], ["O", 0.9156, 0.0617, 0.8242], ["O", 0.2092, 0.1175, 0.4829], ["O", 0.0119, 0.3848, 0.6006], ["B", 0.4406, 0.6626, 0.445], ["O", 0.3012, 0.3922, 0.8415], ["B", 0.9325, 0.4383, 0.5799], ["O", 0.0764, 0.6799, 0.4917], ["B", 0.2208, 0.1595, 0.4322], ["B", 0.6923, 0.7567, 0.6654], ["O", 0.3272, 0.5358, 0.4547], ["B", 0.8055, 0.5725, 0.3959], ["B", 0.0887, 0.2779, 0.4474], ["O", 0.0876, 0.1872, 0.7338], ["O", 0.9317, 0.6265, 0.3776], ["O", 0.8335, 0.5215, 0.6779], ["O", 0.1979, 0.0101, 0.7117], ["O", 0.5142, 0.36, 0.5652], ["B", 0.3312, 0.6412, 0.7919], ["B", 0.2782, 0.1626, 0.3407], ["B", 0.7132, 0.0822, 0.651], ["O", 0.4799, 0.4628, 0.6406], ["O", 0.0762, 0.9187, 0.5557], ["O", 0.9937, 0.3377, 0.7289], ["O", 0.606, 0.0043, 0.6212], ["O", 0.1344, 0.8539, 0.8095], ["O", 0.8407, 0.0956, 0.6453], ["O", 0.7371, 0.4391, 0.4148], ["O", 0.6838, 0.5583, 0.739], ["O", 0.2768, 0.9992, 0.8798], ["B", 0.0082, 0.5828, 0.5277], ["O", 0.6105, 0.2249, 0.7587], ["B", 0.5166, 0.4704, 0.5867], ["La", 0.3038, 0.2507, 0.6941], ["O", 0.5299, 0.0522, 0.8846], ["B", 0.4503, 0.6229, 0.5605], ["O", 0.3922, 0.2471, 0.3172], ["B", 0.5586, 0.2952, 0.7858], ["O", 0.7379, 0.6449, 0.3968], ["O", 0.9365, 0.4454, 0.5198], ["O", 0.1425, 0.136, 0.8439], ["O", 0.7993, 0.3745, 0.6035], ["O", 0.0381, 0.6217, 0.2716], ["B", 0.5063, 0.9947, 0.8335], ["B", 0.2679, 0.4665, 0.5017], ["O", 0.7564, 0.8859, 0.6883], ["O", 0.7038, 0.1527, 0.6958], ["O", 0.181, 0.5605, 0.657], ["O", 0.4836, 0.7473, 0.575], ["O", 0.6222, 0.3698, 0.2327], ["O", 0.6285, 0.3078, 0.6692], ["O", 0.8693, 0.442, 0.803], ["B", 0.6119, 0.3889, 0.4393], ["O", 0.8097, 0.5888, 0.8521], ["O", 0.3462, 0.8932, 0.5762], ["O", 0.2192, 0.8219, 0.4001], ["La", 0.1826, 0.3672, 0.3301], ["O", 0.2035, 0.5256, 0.8113], ["O", 0.3165, 0.9405, 0.2931], ["B", 0.0202, 0.0718, 0.3416], ["La", 0.5254, 0.168, 0.2787], ["B", 0.8033, 0.5994, 0.7174], ["O", 0.4393, 0.7767, 0.4562], ["O", 0.4427, 0.2879, 0.774], ["La", 0.5231, 0.5266, 0.8073], ["O", 0.9229, 0.7162, 0.7286], ["O", 0.0622, 0.2971, 0.8403], ["B", 0.8101, 0.7116, 0.2523], ["B", 0.4812, 0.5459, 0.6821], ["O", 0.371, 0.0251, 0.6559], ["B", 0.3844, 0.6379, 0.3104], ["B", 0.0385, 0.1641, 0.8376], ["O", 0.974, 0.9893, 0.6458], ["O", 0.8129, 0.0151, 0.5264], ["B", 0.522, 0.1489, 0.4336], ["B", 0.7455, 0.4589, 0.2477], ["La", 0.2268, 0.9195, 0.491], ["O", 0.4002, 0.484, 0.7238], ["B", 0.8613, 0.9904, 0.6587], ["O", 0.8119, 0.5944, 0.2355], ["La", 0.3852, 0.7793, 0.6579], ["O", 0.0099, 0.4343, 0.3233], ["O", 0.5439, 0.5799, 0.5562], ["O", 0.9663, 0.1508, 0.33], ["O", 0.1572, 0.3432, 0.4993], ["B", 0.4099, 0.2322, 0.5774], ["B", 0.2489, 0.9433, 0.6848], ["O", 0.5531, 0.6856, 0.6785], ["La", 0.9796, 0.7748, 0.6246], ["O", 0.9272, 0.8182, 0.265], ["O", 0.448, 0.673, 0.8148], ["O", 0.6444, 0.0728, 0.3063], ["O", 0.188, 0.2541, 0.415], ["La", 0.011, 0.9412, 0.7677], ["La", 0.0618, 0.1145, 0.5568], ["O", 0.2985, 0.6331, 0.351], ["H", 0.6105, 0.6154, 0.2469], ["H", 0.5707, 0.7718, 0.2826], ["H", 0.9806, 0.6422, 0.2486], ["H", 0.3033, 0.88, 0.2636], ["H", 0.2282, 0.2256, 0.8454], ["H", 0.4487, 0.0481, 0.8986], ["H", 0.9051, 0.6522, 0.8538], ["H", 0.2003, 0.0098, 0.888]]}, "structure_after_r2scan": {"lattice_angstrom": [[11.424, 0.0, 0.0], [-5.712, 9.894, 0.0], [0.0, 0.0, 24.842]], "sites_fractional": [["W", 0.1548, 0.6636, 0.0465], ["Se", 0.8204, 0.3296, 0.9794], ["Se", 0.8213, 0.3312, 0.1142], ["W", 0.3209, 0.9961, 0.047], ["Se", 0.9878, 0.6635, 0.9794], ["Se", 0.9879, 0.6631, 0.1137], ["W", 0.1543, 0.1639, 0.0475], ["Se", 0.8209, 0.8304, 0.9794], ["Se", 0.8206, 0.8292, 0.1144], ["W", 0.3209, 0.4963, 0.0468], ["Se", 0.9876, 0.1631, 0.9801], ["Se", 0.9872, 0.1638, 0.1144], ["W", 0.4876, 0.8302, 0.0467], ["Se", 0.1545, 0.4964, 0.9793], ["Se", 0.1543, 0.4969, 0.1139], ["W", 0.4872, 0.33, 0.0475], ["Se", 0.1536, 0.9968, 0.9806], ["Se", 0.1537, 0.996, 0.1143], ["W", 0.6542, 0.6637, 0.0466], ["Se", 0.3209, 0.3292, 0.9799], ["Se", 0.321, 0.3305, 0.1147], ["W", 0.8208, 0.9963, 0.0472], ["Se", 0.4872, 0.6631, 0.9793], ["Se", 0.4876, 0.6634, 0.114], ["W", 0.6547, 0.1634, 0.0473], ["Se", 0.3213, 0.8306, 0.9792], ["Se", 0.3208, 0.8295, 0.1142], ["W", 0.8205, 0.4968, 0.0466], ["Se", 0.488, 0.1637, 0.9803], ["Se", 0.4871, 0.1625, 0.1145], ["W", 0.9867, 0.8294, 0.0469], ["Se", 0.6523, 0.4957, 0.9796], ["Se", 0.6542, 0.4978, 0.1138], ["W", 0.9874, 0.3304, 0.0468], ["Se", 0.655, 0.997, 0.9798], ["Se", 0.654, 0.9962, 0.1144], ["O", 0.8169, 0.4088, 0.2801], ["O", 0.2736, 0.1098, 0.3972], ["B", 0.7691, 0.4625, 0.8318], ["O", 0.2977, 0.5363, 0.5552], ["B", 0.8429, 0.0819, 0.4838], ["O", 0.5984, 0.9846, 0.7738], ["B", 0.2709, 0.9385, 0.8245], ["B", 0.9545, 0.4842, 0.2928], ["O", 0.1581, 0.1257, 0.3193], ["O", 0.7417, 0.0758, 0.4524], ["O", 0.2928, 0.2211, 0.6042], ["O", 0.7557, 0.7179, 0.641], ["B", 0.3863, 0.0287, 0.608], ["O", 0.5565, 0.1512, 0.3882], ["La", 0.0661, 0.5908, 0.7497], ["O", 0.3003, 0.6944, 0.7598], ["O", 0.5603, 0.2674, 0.4682], ["La", 0.0804, 0.848, 0.3337], ["La", 0.8114, 0.2038, 0.3697], ["B", 0.1811, 0.402, 0.8395], ["O", 0.9985, 0.6033, 0.5859], ["O", 0.5508, 0.6633, 0.421], ["O", 0.978, 0.1456, 0.4686], ["O", 0.4414, 0.1435, 0.5766], ["La", 0.4528, 0.8991, 0.3776], ["O", 0.3751, 0.944, 0.7934], ["O", 0.98, 0.9552, 0.3729], ["La", 0.8, 0.1871, 0.7958], ["B", 0.1074, 0.4465, 0.6465], ["B", 0.6375, 0.2394, 0.7071], ["B", 0.6131, 0.5885, 0.4205], ["O", 0.3643, 0.5278, 0.2874], ["O", 0.1927, 0.8222, 0.6882], ["O", 0.5591, 0.4667, 0.4468], ["La", 0.1108, 0.5861, 0.4126], ["O", 0.0546, 0.355, 0.4182], ["La", 0.5789, 0.954, 0.5345], ["O", 0.467, 0.0284, 0.4683], ["O", 0.5027, 0.7668, 0.3078], ["O", 0.628, 0.3732, 0.833], ["B", 0.0593, 0.288, 0.7163], ["B", 0.7491, 0.4158, 0.651], ["O", 0.6902, 0.6953, 0.256], ["O", 0.1347, 0.3451, 0.6683], ["O", 0.9015, 0.058, 0.8298], ["O", 0.2138, 0.1181, 0.4877], ["O", 0.0035, 0.3937, 0.611], ["B", 0.4451, 0.6589, 0.45], ["O", 0.2869, 0.3829, 0.8442], ["B", 0.9274, 0.445, 0.5855], ["O", 0.0839, 0.677, 0.4947], ["B", 0.2248, 0.161, 0.4371], ["B", 0.7026, 0.767, 0.6751], ["O", 0.3289, 0.5342, 0.4599], ["B", 0.8073, 0.571, 0.3955], ["B", 0.0895, 0.2777, 0.4521], ["O", 0.077, 0.1886, 0.7389], ["O", 0.9342, 0.6265, 0.3772], ["O", 0.8307, 0.5308, 0.6817], ["O", 0.197, 0.0231, 0.7194], ["O", 0.514, 0.3771, 0.5714], ["B", 0.3199, 0.6349, 0.8036], ["B", 0.2817, 0.1652, 0.3456], ["B", 0.7203, 0.0941, 0.6593], ["O", 0.4776, 0.4798, 0.6464], ["O", 0.0752, 0.9169, 0.5595], ["O", 0.9877, 0.3425, 0.7376], ["O", 0.6102, 0.007, 0.6324], ["O", 0.1384, 0.8565, 0.8131], ["O", 0.845, 0.101, 0.6565], ["O", 0.7443, 0.4399, 0.4177], ["O", 0.6799, 0.5598, 0.7458], ["O", 0.3167, 0.0289, 0.8673], ["B", 0.0107, 0.5828, 0.5313], ["O", 0.6017, 0.2274, 0.7601], ["B", 0.5098, 0.4853, 0.592], ["La", 0.2975, 0.2627, 0.6994], ["O", 0.5663, 0.0684, 0.8543], ["B", 0.4297, 0.6301, 0.569], ["O", 0.3953, 0.2545, 0.3227], ["B", 0.5498, 0.295, 0.7894], ["O", 0.7346, 0.6381, 0.3942], ["O", 0.9381, 0.4451, 0.5255], ["O", 0.1295, 0.1321, 0.8491], ["O", 0.7915, 0.3857, 0.606], ["O", 0.0375, 0.6117, 0.2713], ["B", 0.5104, 0.9931, 0.8065], ["B", 0.2622, 0.4703, 0.5068], ["O", 0.7782, 0.8939, 0.7006], ["O", 0.7194, 0.1868, 0.6958], ["O", 0.1747, 0.5736, 0.666], ["O", 0.4648, 0.7499, 0.5898], ["O", 0.6268, 0.3506, 0.2259], ["O", 0.6221, 0.3231, 0.6729], ["O", 0.8582, 0.4354, 0.8087], ["B", 0.6212, 0.3905, 0.4443], ["O", 0.7993, 0.5825, 0.858], ["O", 0.35, 0.91, 0.584], ["O", 0.2251, 0.8229, 0.404], ["La", 0.1842, 0.3647, 0.3337], ["O", 0.1909, 0.5226, 0.8224], ["O", 0.3263, 0.945, 0.297], ["B", 0.0221, 0.0676, 0.345], ["La", 0.532, 0.1742, 0.2867], ["B", 0.7992, 0.6029, 0.7234], ["O", 0.4538, 0.7764, 0.4647], ["O", 0.4348, 0.2905, 0.7783], ["La", 0.516, 0.5254, 0.8165], ["O", 0.9196, 0.7179, 0.7363], ["O", 0.0483, 0.2921, 0.848], ["B", 0.8129, 0.6982, 0.2503], ["B", 0.4866, 0.5603, 0.6903], ["O", 0.3734, 0.0413, 0.6641], ["B", 0.3894, 0.638, 0.3152], ["B", 0.0248, 0.1596, 0.844], ["O", 0.9814, 0.9986, 0.6485], ["O", 0.8142, 0.0221, 0.5337], ["B", 0.528, 0.15, 0.4412], ["B", 0.7456, 0.4469, 0.2427], ["La", 0.2288, 0.918, 0.4967], ["O", 0.403, 0.4962, 0.7313], ["B", 0.8716, 0.9985, 0.667], ["O", 0.8093, 0.5814, 0.2287], ["La", 0.3953, 0.8004, 0.6749], ["O", 0.0055, 0.4286, 0.3265], ["O", 0.5237, 0.588, 0.5602], ["O", 0.9677, 0.1469, 0.3349], ["O", 0.1552, 0.3435, 0.5042], ["B", 0.414, 0.2477, 0.5839], ["B", 0.2513, 0.9581, 0.6934], ["O", 0.5653, 0.7005, 0.6903], ["La", 0.9839, 0.781, 0.6311], ["O", 0.9322, 0.8018, 0.2638], ["O", 0.4359, 0.6672, 0.8277], ["O", 0.645, 0.0705, 0.3139], ["O", 0.1886, 0.2535, 0.4202], ["La", 0.0067, 0.9432, 0.7749], ["La", 0.0637, 0.1139, 0.5599], ["O", 0.3042, 0.6348, 0.3561], ["H", 0.6131, 0.6086, 0.247], ["H", 0.576, 0.77, 0.2866], ["H", 0.9838, 0.634, 0.247], ["H", 0.3171, 0.886, 0.2674], ["H", 0.2152, 0.2246, 0.8489], ["H", 0.5011, 0.0829, 0.8742], ["H", 0.8951, 0.6431, 0.8624], ["H", 0.2447, 0.0324, 0.8864]]}, "definitions": "The barrier for holes is the channel's valence edge less the insulator's, and that for electrons is the insulator's conduction edge less the channel's. By our own rule, the glass's valence edge passes over one filled level for every 20 anions, which in oxides usually puts it 0.2 to 0.7 eV under the highest, and with nitrogen can put it further. Its conduction edge passes over up to as many empty levels that are spread over fewer than ten atoms.", "run_times": ["r²SCAN and HSE06 on the channel in our DFT code, 2 runs (3 to 12 atoms): 24 to 45 s each on 16 vCPUs (AMD EPYC, Intel Xeon).", "melt, quench and vibrations of the glass with PET-MAD, 6 runs (115 atoms): 2,564 to 2,788 s each on 4 vCPUs (AMD EPYC).", "r²SCAN relaxation of the glass in our DFT code, 6 runs (115 atoms): 233 to 749 s each on 16 vCPUs (AMD EPYC).", "levels of the glass in our DFT code, once with HSE06 and twice with dielectric-dependent PBE0, 6 runs (115 atoms): 263 to 948 s each on 16 vCPUs (AMD EPYC, Intel Xeon).", "melt and quench of the film with PET-MAD, 16 runs (147 atoms): 2,411 to 3,089 s each on 4 vCPUs (AMD EPYC).", "relaxation of the sheet on the film with PET-MAD and D3, 16 runs (183 atoms): 415 to 739 s each on 4 vCPUs (AMD EPYC).", "r²SCAN+rVV10 relaxation of the stack in our DFT code, 16 runs (183 atoms): 76 to 324 s each on 16 vCPUs (AMD EPYC, Intel Xeon)."]}